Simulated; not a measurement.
{"formula": "MnFe2O4", "space_group": "Fd-3m", "property": "the paramagnet's gap, local moments and mass enhancement, from its d electrons' repulsion", "method": {"name": "DFT+DMFT, starting from the crystal as relaxed in r²SCAN+U (U = 1.7 eV on Mn and 2.5 eV on Fe)", "program": "w2dynamics 1.1.5; Quantum ESPRESSO 7.5; TRIQS 4.0.2", "settings": {"double_counting": "following", "kelvin": 600, "anion_u": true}, "run_in": "PBEsol+DMFT at 600 K", "by_quantity": ["band gap: PBEsol+DMFT at 600 K, paramagnetic"], "in_general": "Dynamical mean-field theory solves open d shells' density–density repulsion by quantum Monte Carlo, without magnetic order, spin–orbit coupling or correlations between atoms. It starts from DFT, with a fixed U lowering anions' p levels. U is from linear response (±0.5 eV), and J 70% of the atom's. Gaps are mostly within 1 eV of measurement (Fe₂O₃'s is nearly doubled), γ within about threefold. Some Mott insulators stay metallic. Its bands are r²SCAN's, or PBEsol's if that loop fails, lets a d count run away or loses a high spin. In our tests its gaps on r²SCAN's and PBEsol's bands differed by up to about 0.8 eV, either way. On r²SCAN's its γ was lower in 9 of 10 metals, typically by 15%, and so further below measurement in 8. On r²SCAN's bands over a third of the high-spin oxides of Mn, Fe and Co didn't settle, and so got no values. On PBEsol's, the fluoride MnF₂'s gap is 2 to 4 eV too narrow. Quantum ESPRESSO gives the bands and U. TRIQS gives the orbitals and lattice sums, and w2dynamics the Monte Carlo, which TRIQS repeats. Our own scripts run the loop, fit the self-energy, and derive gaps, masses and γ.", "caveats": ["A broad band may give none, though it holds many states. The gap is found from a self-energy that is continued from imaginary frequencies, so gaps that differ by under about 0.4 eV may differ only by noise.", "Hund's coupling, the double counting and the use of a U on anions were chosen here to suit measured gaps, masses and heat capacities, perhaps including this crystal's.", "It is calculated as a normal spinel, with all the Mn on the tetrahedral sites. Real samples are partly inverted."]}, "structure": {"origin_choice": 2, "cell": {"a": 8.532}, "sites": [["Mn", "8a", 0.125, 0.125, 0.125], ["Fe", "16d", 0.5, 0.5, 0.5], ["O", "32e", 0.2613, 0.2613, 0.2613]], "relaxed_in": "r²SCAN+U (U = 1.7 eV on Mn and 2.5 eV on Fe)", "starting_structure": "a measured one from the Crystallography Open Database"}, "values": {"paramagnet's_state_by_DMFT_(insulator_semimetal_bad_metal_damped_metal_or_Fermi_liquid)": "insulator", "paramagnet's_gap_by_DMFT_in_eV": 4.6, "magnetic_ions'_share_of_the_states_at_the_poorer_edge_of_the_gap_by_DMFT_taken_as_0_if_there_is_no_gap_or_a_wide_band_sets_it_in_%": 44, "mass_enhancement_by_DMFT": null, "electronic_heat_capacity_coefficient_γ_by_DMFT_per_formula_unit_in_mJ/(mol_K²)": null, "paramagnet's_largest_lasting_local_moment_along_one_axis_by_DMFT_in_μB": 4.8, "largest_instantaneous_local_moment_along_one_axis_by_DMFT_in_μB": 4.8}, "notes_on_the_results": {"notes": ["DFT+DMFT of the paramagnet at 600 K, by w2dynamics and TRIQS on Quantum ESPRESSO's PBEsol bands without spin. The p levels are lowered by a fixed U, from linear response in other compounds: 8 eV on O. The d shells have U from linear response and J at 70% of the free atom's: 6.3 and 0.76 eV for Mn; 6.8 and 0.82 eV for Fe. r²SCAN's bands were tried first, but the loop didn't settle in two runs.", "The paramagnet is an insulator, with a gap of 4.6 eV, where the bands have none. In their nearest 0.5 eV, the main bodies of states are 4% Mn d and 44% Fe d on the filled side and 40% Mn d and 56% Fe d on the empty one.", "Mn's d shell holds 5.20 electrons with its share of the bonds (5.21 in the bands), and that number fluctuates by ±0.44. Electrons in each orbital, lowest level first: e 1.02 × 2; t₂ 1.05 × 3.", "Mn's moment is 4.80 μB at any instant, as a root mean square along one axis, and 4.78 μB of that lasts rather than being screened. Its d states peak at about −3.9, −3.2 and +2.6 eV from the middle of the gap.", "Fe's d shell holds 5.23 electrons with its share of the bonds (6.24 in the bands), and that number fluctuates by ±0.46. Electrons in each orbital, lowest level first: t₂g 1.02; t₂g 1.02 × 2; eg 1.08 × 2.", "Fe's moment is 4.78 μB at any instant, as a root mean square along one axis, and 4.75 μB of that lasts rather than being screened. Its d states peak at about −4.5, −2.5 and +2.7 eV from the middle of the gap. Peaks that lie over 1 eV away are rough, and may merge. A broad band may give none, though it holds many states. The gap is found from a self-energy that is continued from imaginary frequencies, so gaps that differ by under about 0.4 eV may differ only by noise."]}, "run_times": {"this_calculation": ["Quantum ESPRESSO, DFPT@PBEsol linear-response Hubbard U with its ground state (14 atoms, 2 perturbed atoms, coarse k- and q-meshes): 3.1 min on 16 vCPUs (AMD EPYC)."]}}